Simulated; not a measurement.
{"formula": "V2MoO8", "space_group": "C2/m", "property": "quasiparticle band gap", "method": {"name": "G₀W₀ from HSE06 with the DFT code's correction for the incomplete basis, without phonons or spin–orbit coupling, but for the values that name the coupling", "program": "The DFT code, with the basis correction from", "known_error": "In our tests on 25 compounds of Ti, V or Cr, G₀W₀ from HSE06 with the basis correction and the self-energy's diagonal alone missed 5 measured band gaps by 0.7 eV on average (by 19% in the median) and by 1.2 at worst, and was always too wide. It lay from 0 to 2.92 eV above the 20 measured optical gaps, which excitons can lower, and differed from them by 42% in the median. Spin–orbit coupling was left out of those tests."}, "notes": ["For the gap with spin–orbit coupling, each band edge is moved as the coupling moves it in r²SCAN.", "Coordinates of k are in the reciprocal axes of the conventional cell.", "The remaining notes are on the crystal's structure and ground state.", "A real form can lie above another if it is made at high pressure or temperature. DFT can also misrank two forms, as r²SCAN puts rutile above anatase, and hcp Co above bcc."], "values": {"band_gap_eV": 0.73, "gap_type": "indirect", "valence_top_at": "zone-boundary point k = (0.5, 0.5, −0.5)", "conduction_bottom_at": "zone-boundary point k = (1, 0, 0)", "least_direct_gap_eV": 1.66, "least_direct_gap_at": "zone-boundary point k = (1, 0, 0)", "numerical_error_eV": 0.25, "quasiparticle_weight_at_valence_top": 0.71, "quasiparticle_weight_at_conduction_bottom": 0.78, "gap_between_the_same_states_in_HSE06_eV": 0.85, "gap_between_the_same_states_with_bare_exchange_eV": 9.2, "band_gap_with_spin_orbit_eV": 0.73, "least_direct_gap_with_spin_orbit_eV": 1.65}, "structure": {"cell": {"a": 19.188, "b": 3.71, "c": 3.857, "beta": 90.21}, "sites": [["V", "4i", 0.1896, 0, 0.0909], ["Mo", "2a", 0, 0, 0], ["O", "2b", 0, 0.5, 0], ["O", "2c", 0, 0, 0.5], ["O", "4i", 0.0987, 0, 0.0044], ["O", "4i", 0.189, 0, 0.5025], ["O", "4i", 0.2913, 0, 0.9935]], "relaxed_in": "r²SCAN", "starting_structure": "a calculated one from the Materials Project"}, "ground_state": {"method": "r²SCAN", "program": "dft", "energy_above_hull_meV_per_atom": 72, "band_gap_eV": 0.11, "magnetic_order": "none"}, "notes_on_the_results": {"notes": ["On 120 k-points, with the screening and the empty bands cut off at 100 eV, G₀W₀'s gap is an unconverged 0.64 eV between the final edge states. Extrapolating the mesh, from 50 and 120 points, changes that by 0.00 eV. The DFT code's own correction for the incomplete basis, taken from two further runs on that finer mesh, one without it and one with it and with the program's own choice of bands and screening cutoff, changes it by +0.10 eV. The numerical error is about ±0.25 eV, mostly from the basis. The basis's share of that error isn't measured for this crystal, but is taken as 40% of the correction, and at least 0.25 eV.", "The compact d levels of V converge very slowly with the basis in GW, so where they form a band edge, the gap rests on the DFT code's correction for that basis, and may be off by a few tenths of an eV. Its accuracy isn't established for V, where the error may be larger.", "Spin–orbit coupling changes r²SCAN's gap by under 0.02 eV.", "As is usual, this G₀W₀ takes only the self-energy's diagonal, and linearises the quasiparticle equation. The weights Z are from the runs without the basis correction.", "The DFT code gives the quasiparticle levels and their correction for the basis, and our own scripts extrapolate them in k-points and interpolate them onto a denser mesh of k-points.", "The remaining notes are on the crystal's structure and ground state.", "Another structure of this formula, one from the Materials Project in space group Cm, lies 48 meV per atom below the crystal."]}, "run_times": {"this_property": ["G₀W₀@HSE06 quasiparticle energies with their ground state (11 atoms, 50 k-points, 356 bands, 100 eV screening cutoff): 25 s on 16 vCPUs (AMD EPYC).", "G₀W₀@HSE06 quasiparticle energies with their ground state (11 atoms, 120 k-points, 356 bands, 100 eV screening cutoff): 53 s on 60 vCPUs (AMD EPYC).", "r²SCAN single point with band energies (11 atoms, 160 k-points, bands at 24 k-points): 11 s on 4 vCPUs (AMD EPYC).", "G₀W₀@HSE06 quasiparticle energies without the basis correction, with their ground state (11 atoms, 120 k-points, 356 bands, 100 eV screening cutoff): 13 min on 4 vCPUs (Intel Xeon).", "G₀W₀@HSE06 quasiparticle energies with the basis correction, with their ground state (11 atoms, 120 k-points, 235 bands, 100 eV screening cutoff): 13 min on 4 vCPUs (Intel Xeon).", "r²SCAN+SOC single point with band energies (11 atoms, 100 k-points, with a search for the band edges over many further k-points): 11 s on 16 vCPUs (AMD EPYC).", "Together these used 2.8 vCPU-hours."]}}